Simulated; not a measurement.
{"series": "Responses to fields and strains: AlN with n Mg on cation sites and n Ge on cation sites, in a cell of 48 formula units, stress-free", "what_changes": "the number n", "about": "These values are gathered from the members' own records, and the series may have further members that aren't given here. A pair of members is compared in the methods that have both. The methods disagree on it if two put it in opposite orders, each by more than any stated margin, and it's otherwise too close to tell if one is within that margin. Signs are counted likewise. A percentage is null where the mean size is within the margin. Agreement between methods doesn't show that they're right.", "quantities": [{"quantity": "the wurtzite phase's static permittivity along c", "methods_and_checks": ["DFT, for one domain at 0 K, from structures that the learned potential PET-MAD proposed. Each functional has its own relaxations. Against measurements, the static permittivity of stress-free cells in r²SCAN+rVV10 had errors of −35 to +15% (9 values) in AlN and its alloys."], "members": [{"member": "n = 0 (Al48N48)", "r²SCAN+rVV10": 9.15, "r²SCAN": 9.17, "PBEsol": 9.79, "LDA": 9.53, "HSE06": 9.15}, {"member": "n = 2 (Al44Mg2Ge2N48)", "r²SCAN+rVV10": 9.22, "r²SCAN": 9.24, "PBEsol": 9.88, "LDA": 9.61, "HSE06": 9.2}, {"member": "n = 4 (Al40Mg4Ge4N48)", "r²SCAN+rVV10": 9.37, "r²SCAN": 9.39, "PBEsol": 10.06, "LDA": 9.78, "HSE06": 9.34}, {"member": "n = 6 (Al36Mg6Ge6N48)", "r²SCAN+rVV10": 9.45, "r²SCAN": 9.48, "PBEsol": 10.16, "LDA": 9.87, "HSE06": 9.4}, {"member": "n = 8 (Al32Mg8Ge8N48)", "r²SCAN+rVV10": 9.46, "r²SCAN": 9.49, "PBEsol": 10.17, "LDA": 9.87, "HSE06": 9.39}, {"member": "n = 12 (Al24Mg12Ge12N48)", "r²SCAN+rVV10": 9.64, "r²SCAN": 9.68, "PBEsol": 10.37, "LDA": 10.05, "HSE06": 9.53}], "agreement": {"margin": 0.05, "all methods": {"on_each_member's_sign": {"agree": 6, "disagree": 0}, "on_each_pair's_order": {"agree": 12, "disagree": 0, "too_close_to_tell": 3}}, "r²SCAN against r²SCAN+rVV10": {"on_each_member's_sign": {"agree": 6, "disagree": 0}, "on_each_pair's_order": {"agree": 14, "disagree": 0, "too_close_to_tell": 1}, "mean_difference": 0.0267, "mean_absolute_difference_as_percent_of_the_mean_size": 0.3, "mean_absolute_difference_in_changes_between_members_as_percent_of_their_mean_size": 4.3}, "PBEsol against r²SCAN+rVV10": {"on_each_member's_sign": {"agree": 6, "disagree": 0}, "on_each_pair's_order": {"agree": 14, "disagree": 0, "too_close_to_tell": 1}, "mean_difference": 0.69, "mean_absolute_difference_as_percent_of_the_mean_size": 7.4, "mean_absolute_difference_in_changes_between_members_as_percent_of_their_mean_size": 19.1}, "LDA against r²SCAN+rVV10": {"on_each_member's_sign": {"agree": 6, "disagree": 0}, "on_each_pair's_order": {"agree": 14, "disagree": 0, "too_close_to_tell": 1}, "mean_difference": 0.403, "mean_absolute_difference_as_percent_of_the_mean_size": 4.3, "mean_absolute_difference_in_changes_between_members_as_percent_of_their_mean_size": 8.0}, "HSE06 against r²SCAN+rVV10": {"on_each_member's_sign": {"agree": 6, "disagree": 0}, "on_each_pair's_order": {"agree": 12, "disagree": 0, "too_close_to_tell": 3}, "mean_difference": -0.0467, "mean_absolute_difference_as_percent_of_the_mean_size": 0.5, "mean_absolute_difference_in_changes_between_members_as_percent_of_their_mean_size": 22.2}}}, {"quantity": "the wurtzite phase's e33, in C/m²", "methods_and_checks": ["DFT, for one domain at 0 K, from structures that the learned potential PET-MAD proposed. Each functional has its own relaxations. Against measurements, the constants e of stress-free cells in r²SCAN+rVV10 had errors of −13 to +24% (14 values) in AlN and its alloys."], "members": [{"member": "n = 0 (Al48N48)", "r²SCAN+rVV10": 1.51, "r²SCAN": 1.46, "PBEsol": 1.59, "LDA": 1.64, "HSE06": 1.53}, {"member": "n = 2 (Al44Mg2Ge2N48)", "r²SCAN+rVV10": 1.48, "r²SCAN": 1.44, "PBEsol": 1.55, "LDA": 1.61, "HSE06": 1.5}, {"member": "n = 4 (Al40Mg4Ge4N48)", "r²SCAN+rVV10": 1.46, "r²SCAN": 1.41, "PBEsol": 1.53, "LDA": 1.6, "HSE06": 1.47}, {"member": "n = 6 (Al36Mg6Ge6N48)", "r²SCAN+rVV10": 1.41, "r²SCAN": 1.36, "PBEsol": 1.47, "LDA": 1.54, "HSE06": 1.42}, {"member": "n = 8 (Al32Mg8Ge8N48)", "r²SCAN+rVV10": 1.34, "r²SCAN": 1.28, "PBEsol": 1.38, "LDA": 1.45, "HSE06": 1.34}, {"member": "n = 12 (Al24Mg12Ge12N48)", "r²SCAN+rVV10": 1.28, "r²SCAN": 1.22, "PBEsol": 1.31, "LDA": 1.38, "HSE06": 1.28}], "agreement": {"margin": 0.015, "all methods": {"on_each_member's_sign": {"agree": 6, "disagree": 0}, "on_each_pair's_order": {"agree": 14, "disagree": 0, "too_close_to_tell": 1}}, "r²SCAN against r²SCAN+rVV10": {"on_each_member's_sign": {"agree": 6, "disagree": 0}, "on_each_pair's_order": {"agree": 15, "disagree": 0}, "mean_difference": -0.0517, "mean_absolute_difference_as_percent_of_the_mean_size": 3.7, "mean_absolute_difference_in_changes_between_members_as_percent_of_their_mean_size": 8.0}, "PBEsol against r²SCAN+rVV10": {"on_each_member's_sign": {"agree": 6, "disagree": 0}, "on_each_pair's_order": {"agree": 15, "disagree": 0}, "mean_difference": 0.0583, "mean_absolute_difference_as_percent_of_the_mean_size": 4.1, "mean_absolute_difference_in_changes_between_members_as_percent_of_their_mean_size": 21.6}, "LDA against r²SCAN+rVV10": {"on_each_member's_sign": {"agree": 6, "disagree": 0}, "on_each_pair's_order": {"agree": 14, "disagree": 0, "too_close_to_tell": 1}, "mean_difference": 0.123, "mean_absolute_difference_as_percent_of_the_mean_size": 8.7, "mean_absolute_difference_in_changes_between_members_as_percent_of_their_mean_size": 16.0}, "HSE06 against r²SCAN+rVV10": {"on_each_member's_sign": {"agree": 6, "disagree": 0}, "on_each_pair's_order": {"agree": 15, "disagree": 0}, "mean_difference": 0.01, "mean_absolute_difference_as_percent_of_the_mean_size": 0.7, "mean_absolute_difference_in_changes_between_members_as_percent_of_their_mean_size": 9.9}}}, {"quantity": "the wurtzite phase's d33 with its plane clamped, in pm/V", "methods_and_checks": ["DFT, for one domain at 0 K, from structures that the learned potential PET-MAD proposed. Each functional has its own relaxations. Against measurements, the constants d of stress-free cells in r²SCAN+rVV10 had errors of −22 to +28% (9 values) in AlN and its alloys."], "members": [{"member": "n = 0 (Al48N48)", "r²SCAN+rVV10": 3.92, "r²SCAN": 3.81, "PBEsol": 4.48, "LDA": 4.43, "HSE06": 4.02}, {"member": "n = 2 (Al44Mg2Ge2N48)", "r²SCAN+rVV10": 3.95, "r²SCAN": 3.83, "PBEsol": 4.5, "LDA": 4.45, "HSE06": 4.03}, {"member": "n = 4 (Al40Mg4Ge4N48)", "r²SCAN+rVV10": 4.06, "r²SCAN": 3.93, "PBEsol": 4.61, "LDA": 4.59, "HSE06": 4.13}, {"member": "n = 6 (Al36Mg6Ge6N48)", "r²SCAN+rVV10": 4.04, "r²SCAN": 3.9, "PBEsol": 4.56, "LDA": 4.55, "HSE06": 4.09}, {"member": "n = 8 (Al32Mg8Ge8N48)", "r²SCAN+rVV10": 3.89, "r²SCAN": 3.75, "PBEsol": 4.36, "LDA": 4.36, "HSE06": 3.92}, {"member": "n = 12 (Al24Mg12Ge12N48)", "r²SCAN+rVV10": 3.9, "r²SCAN": 3.76, "PBEsol": 4.33, "LDA": 4.32, "HSE06": 3.92}], "agreement": {"margin": 0.05, "all methods": {"on_each_member's_sign": {"agree": 6, "disagree": 0}, "on_each_pair's_order": {"agree": 9, "disagree": 0, "too_close_to_tell": 6}}, "r²SCAN against r²SCAN+rVV10": {"on_each_member's_sign": {"agree": 6, "disagree": 0}, "on_each_pair's_order": {"agree": 9, "disagree": 0, "too_close_to_tell": 6}, "mean_difference": -0.13, "mean_absolute_difference_as_percent_of_the_mean_size": 3.3, "mean_absolute_difference_in_changes_between_members_as_percent_of_their_mean_size": 16.9}, "PBEsol against r²SCAN+rVV10": {"on_each_member's_sign": {"agree": 6, "disagree": 0}, "on_each_pair's_order": {"agree": 9, "disagree": 0, "too_close_to_tell": 6}, "mean_difference": 0.513, "mean_absolute_difference_as_percent_of_the_mean_size": 13.0, "mean_absolute_difference_in_changes_between_members_as_percent_of_their_mean_size": 70.8}, "LDA against r²SCAN+rVV10": {"on_each_member's_sign": {"agree": 6, "disagree": 0}, "on_each_pair's_order": {"agree": 9, "disagree": 0, "too_close_to_tell": 6}, "mean_difference": 0.49, "mean_absolute_difference_as_percent_of_the_mean_size": 12.4, "mean_absolute_difference_in_changes_between_members_as_percent_of_their_mean_size": 52.3}, "HSE06 against r²SCAN+rVV10": {"on_each_member's_sign": {"agree": 6, "disagree": 0}, "on_each_pair's_order": {"agree": 9, "disagree": 0, "too_close_to_tell": 6}, "mean_difference": 0.0583, "mean_absolute_difference_as_percent_of_the_mean_size": 1.5, "mean_absolute_difference_in_changes_between_members_as_percent_of_their_mean_size": 43.8}}}, {"quantity": "the wurtzite phase's thickness coupling kt², in %", "methods_and_checks": ["DFT, for one domain at 0 K, from structures that the learned potential PET-MAD proposed. Each functional has its own relaxations. Against measurements, the coupling of stress-free cells in r²SCAN+rVV10 had errors of −4 to +94% (7 values) in AlN and its alloys."], "members": [{"member": "n = 0 (Al48N48)", "r²SCAN+rVV10": 6.8, "r²SCAN": 6.4, "PBEsol": 7.6, "LDA": 7.9, "HSE06": 7.1}, {"member": "n = 2 (Al44Mg2Ge2N48)", "r²SCAN+rVV10": 6.7, "r²SCAN": 6.3, "PBEsol": 7.4, "LDA": 7.8, "HSE06": 6.9}, {"member": "n = 4 (Al40Mg4Ge4N48)", "r²SCAN+rVV10": 6.7, "r²SCAN": 6.2, "PBEsol": 7.3, "LDA": 7.8, "HSE06": 6.9}, {"member": "n = 6 (Al36Mg6Ge6N48)", "r²SCAN+rVV10": 6.4, "r²SCAN": 5.9, "PBEsol": 6.9, "LDA": 7.4, "HSE06": 6.5}, {"member": "n = 8 (Al32Mg8Ge8N48)", "r²SCAN+rVV10": 5.8, "r²SCAN": 5.4, "PBEsol": 6.3, "LDA": 6.8, "HSE06": 6.0}, {"member": "n = 12 (Al24Mg12Ge12N48)", "r²SCAN+rVV10": 5.5, "r²SCAN": 5.1, "PBEsol": 5.8, "LDA": 6.3, "HSE06": 5.6}], "agreement": {"margin": 0.15, "all methods": {"on_each_member's_sign": {"agree": 6, "disagree": 0}, "on_each_pair's_order": {"agree": 12, "disagree": 0, "too_close_to_tell": 3}}, "r²SCAN against r²SCAN+rVV10": {"on_each_member's_sign": {"agree": 6, "disagree": 0}, "on_each_pair's_order": {"agree": 12, "disagree": 0, "too_close_to_tell": 3}, "mean_difference": -0.433, "mean_absolute_difference_as_percent_of_the_mean_size": 6.9, "mean_absolute_difference_in_changes_between_members_as_percent_of_their_mean_size": 8.4}, "PBEsol against r²SCAN+rVV10": {"on_each_member's_sign": {"agree": 6, "disagree": 0}, "on_each_pair's_order": {"agree": 12, "disagree": 0, "too_close_to_tell": 3}, "mean_difference": 0.567, "mean_absolute_difference_as_percent_of_the_mean_size": 9.0, "mean_absolute_difference_in_changes_between_members_as_percent_of_their_mean_size": 33.7}, "LDA against r²SCAN+rVV10": {"on_each_member's_sign": {"agree": 6, "disagree": 0}, "on_each_pair's_order": {"agree": 12, "disagree": 0, "too_close_to_tell": 3}, "mean_difference": 1.02, "mean_absolute_difference_as_percent_of_the_mean_size": 16.1, "mean_absolute_difference_in_changes_between_members_as_percent_of_their_mean_size": 20.0}, "HSE06 against r²SCAN+rVV10": {"on_each_member's_sign": {"agree": 6, "disagree": 0}, "on_each_pair's_order": {"agree": 12, "disagree": 0, "too_close_to_tell": 3}, "mean_difference": 0.183, "mean_absolute_difference_as_percent_of_the_mean_size": 2.9, "mean_absolute_difference_in_changes_between_members_as_percent_of_their_mean_size": 13.7}}}, {"quantity": "the wurtzite phase's C33, in GPa", "methods_and_checks": ["DFT, for one domain at 0 K, from structures that the learned potential PET-MAD proposed. Each functional has its own relaxations. Against measurements, the stiffness of stress-free cells in r²SCAN+rVV10 had errors of −16 to +14% (19 values) in AlN and its alloys."], "members": [{"member": "n = 0 (Al48N48)", "r²SCAN+rVV10": 384.0, "r²SCAN": 384.0, "PBEsol": 354.0, "LDA": 371.0, "HSE06": 381.0}, {"member": "n = 2 (Al44Mg2Ge2N48)", "r²SCAN+rVV10": 375.0, "r²SCAN": 375.0, "PBEsol": 346.0, "LDA": 362.0, "HSE06": 372.0}, {"member": "n = 4 (Al40Mg4Ge4N48)", "r²SCAN+rVV10": 360.0, "r²SCAN": 359.0, "PBEsol": 331.0, "LDA": 348.0, "HSE06": 357.0}, {"member": "n = 6 (Al36Mg6Ge6N48)", "r²SCAN+rVV10": 349.0, "r²SCAN": 348.0, "PBEsol": 322.0, "LDA": 338.0, "HSE06": 347.0}, {"member": "n = 8 (Al32Mg8Ge8N48)", "r²SCAN+rVV10": 344.0, "r²SCAN": 343.0, "PBEsol": 318.0, "LDA": 334.0, "HSE06": 342.0}, {"member": "n = 12 (Al24Mg12Ge12N48)", "r²SCAN+rVV10": 327.0, "r²SCAN": 326.0, "PBEsol": 303.0, "LDA": 319.0, "HSE06": 327.0}], "agreement": {"margin": 1.5, "all methods": {"on_each_member's_sign": {"agree": 6, "disagree": 0}, "on_each_pair's_order": {"agree": 15, "disagree": 0}}, "r²SCAN against r²SCAN+rVV10": {"on_each_member's_sign": {"agree": 6, "disagree": 0}, "on_each_pair's_order": {"agree": 15, "disagree": 0}, "mean_difference": -0.667, "mean_absolute_difference_as_percent_of_the_mean_size": 0.2, "mean_absolute_difference_in_changes_between_members_as_percent_of_their_mean_size": 2.1}, "PBEsol against r²SCAN+rVV10": {"on_each_member's_sign": {"agree": 6, "disagree": 0}, "on_each_pair's_order": {"agree": 15, "disagree": 0}, "mean_difference": -27.5, "mean_absolute_difference_as_percent_of_the_mean_size": 7.7, "mean_absolute_difference_in_changes_between_members_as_percent_of_their_mean_size": 10.5}, "LDA against r²SCAN+rVV10": {"on_each_member's_sign": {"agree": 6, "disagree": 0}, "on_each_pair's_order": {"agree": 15, "disagree": 0}, "mean_difference": -11.2, "mean_absolute_difference_as_percent_of_the_mean_size": 3.1, "mean_absolute_difference_in_changes_between_members_as_percent_of_their_mean_size": 9.0}, "HSE06 against r²SCAN+rVV10": {"on_each_member's_sign": {"agree": 6, "disagree": 0}, "on_each_pair's_order": {"agree": 15, "disagree": 0}, "mean_difference": -2.17, "mean_absolute_difference_as_percent_of_the_mean_size": 0.6, "mean_absolute_difference_in_changes_between_members_as_percent_of_their_mean_size": 4.9}}}]}